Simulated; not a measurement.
{"formula": "MgCo2O4", "space_group": "Fd-3m", "property": "refractive index and optical absorption", "method": {"name": "r²SCAN+U by independent particles, moved to HSE06's gap, without excitons, local fields, phonons or spin–orbit coupling", "program": "dft", "known_error": "In our test on pyrite, in which so large a shift was set by d levels, this method put the edge of absorption over 1 eV too high."}, "notes": ["The onsets share the error of HSE06's gap. In our tests on eight compounds of Cr, Fe, Co or Ni without moments, HSE06's gap was always wider than the measured one, by 0.5 to 2.3 eV, about as much as it lay above plain r²SCAN's.", "Coordinates of k are in the reciprocal axes of the conventional cell.", "The remaining notes are on the crystal's structure and ground state.", "In a compound of low-spin Fe, Co or Ni without moments, the gap in r²SCAN+U can be too wide as well as too narrow."], "caution": "Some of these results are doubtful; see the notes after them.", "values": {"refractive_index_at_long_wavelengths": 2.18, "electronic_permittivity": 4.76, "refractive_index_at_589_nm": 2.26, "abbe_number": 20, "onset_of_direct_absorption_at_1_per_μm_eV": 4.21, "onset_above_band_gap_eV": 0.06, "onset_of_direct_absorption_at_10_per_μm_eV": 4.45, "direct_absorption_at_589_nm_per_μm": 0, "efficiency_of_an_ideal_solar_cell_0.5_μm_thick_by_direct_absorption_percent": 0.0}, "structure": {"origin_choice": 2, "cell": {"a": 8.089}, "sites": [["Mg", "8a", 0.125, 0.125, 0.125], ["Co", "16d", 0.5, 0.5, 0.5], ["O", "32e", 0.2637, 0.2637, 0.2637]], "relaxed_in": "r²SCAN+U (U = 2.3 eV on Co)", "starting_structure": "a calculated one from the Materials Project"}, "ground_state": {"method": "r²SCAN+U", "program": "dft", "energy_above_hull_meV_per_atom": 0, "magnetic_order": "none"}, "notes_on_the_results": {"notes": ["The shift to HSE06's gap, of 1.32 eV, is probably set by d or f levels. It would then be false for the other transitions, and this spectrum far from the real one.", "Every transition is moved up by 1.32 eV, which makes the least direct gap 4.16 eV, as in HSE06. That is also its band gap, to within 0.02 eV.", "The transition across r²SCAN+U's least direct gap, at a point near k = (0.98, 0, 0), is weak: its Kane energy 2|p|²/m is 0.07 eV, as a mean over polarisations. Several states lie at each end, and the Kane energy is summed over those at one end. The first transition at that point whose mean Kane energy is 1 eV or more lies 0.23 eV higher.", "Up to 11 eV, the mean ε₂, smoothed, has 5 peaks, of which the lowest in energy and the most prominent are 8.2 at 5.4 eV, 7.7 at 6.8 eV, 6.3 at 7.7 eV and 4.0 at 9.5 eV.", "If this gap lies between the filled and the empty d levels of Co, HSE06 may overstate it, since in pyrite it sets such levels over 1 eV farther apart than GW does (Zhang and Jiang, 2021, Front. Chem. 9, 747972). The onsets would then be too high, and the index too low."]}, "run_times": {"this_property": ["HSE06 single point with band energies (14 atoms, 4×4×4 k-mesh, bands at 2 k-points): 23 s on 16 vCPUs (Intel Xeon).", "r²SCAN+U single point with independent-particle optics, 2 runs (14 atoms, 7×7×7 k-mesh): 12 s (1 k-point for the optics, 41 empty bands) and 1.9 min (54 empty bands) on 4 vCPUs (Intel Xeon).", "Together these used 15 vCPU-minutes."]}}